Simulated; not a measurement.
{"formula": "GeSe", "space_group": "P6_3mc", "property": "band gap", "method": {"name": "HSE06, without phonons or spin–orbit coupling, but for the values that name the coupling", "program": "dft"}, "notes": ["HSE06's band edges were sought on its k-mesh, at points where the ground state's bands lie at or near their edges, and where its own levels pointed to a narrower gap. So a place that symmetry doesn't fix is usually taken from those bands, and is only rough.", "The change that spin–orbit coupling makes to the gap is from HSE06 made self-consistent with it.", "Coordinates of k are in the reciprocal axes of the conventional cell."], "structure": {"cell": {"a": 3.753, "c": 15.551}, "sites": [["Ge", "2a", 0, 0, 0], ["Ge", "2b", "1/3", "2/3", 0.1247], ["Se", "2b", "1/3", "2/3", 0.414], ["Se", "2b", "1/3", "2/3", 0.7108]], "relaxed_in": "r²SCAN+rVV10", "starting_structure": "a calculated one from the Open Quantum Materials Database"}, "values": {"band_gap_eV": 0.22, "gap_type": "indirect", "valence_top_at": "near k = (0.02, 0.01, 0)", "conduction_bottom_at": "near k = (0.44, 0, 0)", "least_direct_gap_eV": 0.41, "least_direct_gap_at": "Γ", "band_gap_with_spin_orbit_eV": 0.2, "least_direct_gap_with_spin_orbit_eV": 0.39}, "measured": ["Measured on GeSe (P63mc): optical gap 0.5 eV (nanostructure, doped, 295 K, synchrotron FTIR absorbance).", "Measured on GeSe (orthorhombic layered, Pnma): smallest direct gap 1.21 eV (300 K, photoreflectance).", "Measured on GeSe (Pnma): smallest direct gap 1.15 eV (single crystal, room-temperature absorption)."], "ground_state": {"method": "r²SCAN+rVV10", "program": "dft", "energy_above_hull_meV_per_atom": 0, "band_gap_eV": 0.08, "magnetic_order": "none"}, "notes_on_the_results": {"on_the_method": {"known_error": "In our tests on 27 semiconductors to which it gave under 1 eV, HSE06 missed the measured gap by 0.2 eV on average."}}, "run_times": {"this_property": ["HSE06 single point with band energies, 2 runs (8 atoms, 98 k-points): 34 s (bands at 3 k-points) and 36 s (bands at 5 k-points) on 16 vCPUs (AMD EPYC).", "r²SCAN+SOC single point with band energies (8 atoms, 98 k-points, with a search for the band edges over many further k-points): 8 s on 16 vCPUs (Intel Xeon).", "HSE06+SOC single point with band energies, 2 runs (8 atoms, 98 k-points): 2.4 min (bands at 3 k-points) and 3.3 min (bands at 2 k-points) on 32 vCPUs (AMD EPYC).", "r²SCAN single point, 2 runs (8 atoms): 5 s (72 k-points) and 11 s (300 k-points) on 4 vCPUs.", "r²SCAN single point with band energies, 3 runs (8 atoms, 128 k-points): from 6 s (bands at 13 k-points) to 20 s (bands at 78 k-points) on 4 vCPUs (AMD EPYC), summing to 37 s.", "Together these used 3.5 vCPU-hours."]}}